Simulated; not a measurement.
{"formula": "GaP", "space_group": "F-43m", "property": "a first look at the phonon spectrum and its stability", "method": {"name": "harmonic phonons in a learned potential, starting from the crystal as relaxed in r²SCAN", "program": "the learned potential PET-OMat", "settings": {"potential": "PET-OMat"}, "run_in": "PET-OMat", "by_quantity": ["standard entropy: PET-OMat, harmonic, on a structure that the potential relaxed and DFT didn't, at 298 K", "heat capacity: PET-OMat, harmonic, at constant volume, on a structure that the potential relaxed and DFT didn't, at 298 K", "highest phonon at Γ without LO–TO splitting: PET-OMat, harmonic, on a structure that the potential relaxed and DFT didn't"], "in_general": "The potential, and not DFT, relaxes the crystal. Force constants come from moving each atom in a supercell. A potential has no electric fields or spins, so the LO–TO splitting is missing. In PET-MAD, 14 of 217 non-magnetic crystals known at room temperature have imaginary modes, and nine in ten of the stable ones' entropies lie within 8% of measured ones (CRC Handbook; Robie and Hemingway, 1995). The potential gives the forces, and no DFT is run. Our own scripts relax the crystal, and find the force constants and frequencies at the calculated wavevectors. phonopy interpolates, and the scripts sum over its modes."}, "notes": ["Dispersion: every mode's frequency in cm⁻¹ along three lines from Γ, in the reciprocal axes of the conventional cell, up to the wave that doubles the primitive cell. A point with * is interpolated."], "structure": {"cell": {"a": 5.451}, "sites": [["Ga", "4a", 0, 0, 0], ["P", "4c", 0.25, 0.25, 0.25]], "relaxed_in": "r²SCAN", "starting_structure": "a measured one from the Crystallography Open Database"}, "values": {"has_no_imaginary_phonon_by_a_learned_potential": true, "lowest_optical_phonon_at_Γ_(negative_if_imaginary)_by_a_learned_potential_in_cm⁻¹": 346, "highest_phonon_at_Γ_without_the_LO_shift_by_a_learned_potential_in_cm⁻¹": 346, "lowest_phonon_among_the_waves_that_double_the_cell_(negative_if_imaginary)_by_a_learned_potential_in_cm⁻¹": 77, "most_imaginary_phonon_(negative_or_0_if_there_is_none)_by_a_learned_potential_in_cm⁻¹": 0, "top_of_the_phonon_spectrum_by_a_learned_potential_in_cm⁻¹": 380, "mean_phonon_frequency_by_a_learned_potential_in_cm⁻¹": 238, "ratio_of_the_lowest_phonon_gap's_upper_edge_to_its_lower_(1_if_there_is_no_gap)_by_a_learned_potential": 1.29, "zero-point_energy_by_a_learned_potential_in_meV_per_atom": 44.2, "vibrational_entropy_at_298_K_by_a_learned_potential_in_J/(K·mol_of_atoms)": 26.8, "harmonic_heat_capacity_at_298_K_by_a_learned_potential_in_J/(K·mol_of_atoms)": 22.0}, "notes_on_the_results": {"notes": ["Harmonic phonons in the learned potential PET-OMat, which learned PBE, from moving each atom in a supercell at least 19 Å across. The potential itself relaxed the crystal, to 20.87 Å³ per atom, and every value here is for that structure, which DFT didn't relax. The potential has no electric fields, so a polar insulator's LO–TO splitting is missing, and the top of its spectrum may be too low.", "Stability: no mode is imaginary at the wavevectors that were calculated, and the interpolation finds none between them, though it can miss a weak instability to a uniform strain.", "At Γ the optical modes are at 346 (×3) cm⁻¹. The whole spectrum's top is 380 cm⁻¹.", "On the zone's boundary, where a wave doubles the cell, the lowest mode at each point is 77 cm⁻¹ at L and 101 cm⁻¹ at X. The softest has 74% of its kinetic energy on Ga and 26% on P, and moves the atoms mostly across the wavevector. Ga moves furthest.", "Branches, with each element's share of their kinetic energy: 3 from 0 to 239 cm⁻¹ (83% Ga, 17% P); 3 from 310 to 380 cm⁻¹ (83% P, 17% Ga). The gap between them is 71 cm⁻¹ wide, and the frequency of its upper edge is 1.29 times that of its lower edge.", "The mean frequency is 238 cm⁻¹. By element it is 170 for Ga and 305 for P. At 298 K the root-mean-square displacement along one axis is 0.087 Å for Ga and 0.081 Å for P.", "The zero-point energy is 44.2 meV per atom, and the vibrational free energy, with it, is 4 meV per atom at 298 K, −108 at 600 K and −314 at 1000 K. At 298 K the entropy is 26.8 and the heat capacity at constant volume 22.0 J/(K·mol of atoms), which is 88% of 3R. These leave out anharmonicity, thermal expansion and any part of the electrons or spins.", "Along (ζ, 0, 0), ζ = 0: 0 (×3), 346 (×3); ζ = 1/4*: 59 (×2), 80, 345 (×2), 365; ζ = 1/2: 87 (×2), 158, 339 (×2), 372; ζ = 3/4*: 97 (×2), 215, 339 (×2), 357; ζ = 1: 101 (×2), 239, 338 (×2), 349.", "Along (ζ, ζ, 0), ζ = 0: as above; ζ = 1/4: 58, 77, 117, 340, 341, 378; ζ = 1/2: 92, 125, 183, 326, 336, 373; ζ = 3/4: 101, 133, 216, 318, 337, 370; ζ = 1: 101 (×2), 239, 338 (×2), 349.", "Along (ζ, ζ, ζ), ζ = 0: as above; ζ = 1/8*: 43 (×2), 79, 344 (×2), 364; ζ = 1/4*: 66 (×2), 147, 343 (×2), 372; ζ = 3/8*: 74 (×2), 203, 341 (×2), 355; ζ = 1/2: 77 (×2), 224, 340 (×2), 350."]}, "run_times": {"this_calculation": ["The learned potential PET-OMat, relaxation, and finite-displacement phonons in a supercell (256 atoms, 12 displacements): 19 s on 4 vCPUs (AMD EPYC).", "phonopy, phonon spectrum and thermal properties from given force constants (2 atoms): 2 s on 4 vCPUs (AMD EPYC).", "phonopy, phonon dispersion from given force constants (2 atoms): 2 s on 4 vCPUs (AMD EPYC).", "Together these used 92 vCPU-seconds."]}}